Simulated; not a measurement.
{"formula": "Co0.5Rh0.5Ga", "space_group": "Pm-3m", "property": "random alloy", "of": {"alloy": "Co1-xRhxGa", "x": 0.5}, "method": {"name": "r²SCAN on a special quasirandom cell of 60 atoms, at 0 K and without the entropy of mixing", "program": "The DFT code, and icet 4.0 for the arrangement", "known_error": "We have no test on such alloys, and in our tests on eight alloys of two metals, the mixing energy missed the measured or fitted one by 17 meV per atom on average, and by 48 in Cu–Au."}, "notes": ["The cell's spins were started in the antiferromagnetic order that was found for CoGa. No other start was tried, so a lower state may exist, and a real alloy's spins may be disordered. The mixing energy is taken from each end member's own lowest state, which for RhGa has no moments.", "In our tests on metals, r²SCAN made strong magnets' moments 14% too large on average, and gave moments to many that have no magnetic order, which can also shift a mixing energy.", "The distances are means over each shared site's 8 nearest atoms.", "The formation energy is relative to ferromagnetic fcc Co (lower in r²SCAN than its usual form), fcc Rh and α-Ga.", "r²SCAN puts the magnetic metals Cr, Fe and Co too low in energy beside many of their compounds, so one that has been made can seem unstable, most of all where that element is among its competing phases. In our tests, the formation energies of CoSb, Co₂P, Zr₂Co, HfCo₂, FeGe, FeSi and Cr₃Si lay about 0.1 to 0.2 eV per atom above measured ones, but those of Pt's alloys with Cr or Fe (CrPt₃, FePt, FePt₃ and Fe₃Pt) lay about as far below."], "values": {"mixing_energy_meV_per_atom": 12.7, "interaction_parameter_eV_per_shared_site": 0.102, "formation_energy_eV_per_atom": -0.445, "net_spin_moment_μB_per_atom": null, "mean_sizes_of_spin_moments_in_atomic_spheres_μB": {"Co": 1.02, "Rh": 0.07}, "density_g_per_cm3": 9.83, "volume_Å3_per_atom": 12.72, "volume_above_vegards_law_percent": 1.2, "mean_nearest_neighbour_distances_Å": {"Co–Ga": 2.52, "Rh–Ga": 2.57}}, "structure": {"cell": {"a": 2.941}, "sites": [[{"Co": 0.5, "Rh": 0.5}, "1a", 0, 0, 0], ["Ga", "1b", 0.5, 0.5, 0.5]], "relaxed_in": "r²SCAN", "starting_structure": "one between the relaxed CoGa and RhGa, both begun in the structure of CoGa, which is a measured one from the Crystallography Open Database"}, "ground_state": {"method": "r²SCAN", "program": "dft", "energy_above_hull_meV_per_atom": 13}, "notes_on_the_results": {"notes": ["The mixing energy takes the end members on the cell's own k-points, and would be 13.1 meV per atom with them on their usual meshes. In our tests on small cells of metals, the k-points left errors of up to 4 meV per atom in the mixing energy.", "The cell's net moment of 0.02 μB per atom doesn't count as a value, since it depends on how this one arrangement shares the atoms between the two directions of spin.", "The structure is the supercell's average, in CoGa's symmetry, and the atoms lie up to 0.12 Å from its sites. A learned potential took the relaxation's first steps, and DFT finished it.", "Another structure of this formula, one from Alexandria in space group P4/mmm, lies 6 meV per atom below the crystal. That structure has a formation energy of −0.451 eV per atom and 12.7 Å³ per atom, and is listed with 4 atoms in its primitive cell. On its own mesh of k-points, that structure's gap is zero in r²SCAN."]}, "run_times": {"this_property": ["r²SCAN single point, 8 runs: from 3 s (2 atoms, 500 k-points, spin-polarised) to 40 s (8 atoms, 864 k-points, spin-polarised, light settings) on 4 vCPUs, summing to 88 s.", "r²SCAN relaxation, 6 runs (spin-polarised): from 5 s (2 atoms, 3,456 k-points, 5 steps) to 57 s (4 atoms, 4,320 k-points, 5 steps) on 4 vCPUs, summing to 2.3 min.", "r²SCAN single point with band energies (4 atoms, 4,536 k-points, bands at 369 k-points, spin-polarised): 20 s on 16 vCPUs (Intel Xeon).", "The learned potential PET-MAD, first guess at the structure, which DFT may not use (2 atoms): 13 s on 4 vCPUs (AMD EPYC).", "r²SCAN single point, 5 runs (2 atoms): from 4 s (500 k-points, spin-polarised) to 42 s (4,320 k-points) on 4 vCPUs (AMD EPYC), summing to 59 s.", "r²SCAN single point, 2 runs (spin-polarised): 27 s (4 atoms, 2,160 k-points) and 8.2 min (60 atoms, 144 k-points) on 16 vCPUs (AMD EPYC).", "r²SCAN relaxation, 2 runs (2 atoms): 7 s (3,456 k-points, 5 steps) and 10 s (8,788 k-points, 4 steps) on 4 vCPUs (AMD EPYC).", "r²SCAN relaxation (60 atoms, 60 k-points, spin-polarised, 4 steps): 7.7 min on 16 vCPUs (AMD EPYC).", "r²SCAN single point with band energies (2 atoms, 1,458 k-points, bands at 288 k-points): 6 s on 4 vCPUs (AMD EPYC).", "The learned potential PET-OMat, relaxations of the shaken end members, with the choice of their supercell (60 atoms): 16 s on 4 vCPUs (AMD EPYC).", "icet and the learned potential PET-OMat, search for a special quasirandom structure, and its relaxation to start DFT from (60 atoms): 26 s on 4 vCPUs (AMD EPYC).", "Together these used 4.8 vCPU-hours.", "Its runs, timed or not, include those on its pure end members."]}}